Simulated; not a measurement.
{"formula": "Sr11Bi10", "space_group": "I4/mmm", "property": "Bader charges", "method": {"name": "r²SCAN+rVV10, with Bader's analysis of the density", "program": "our DFT code", "known_error": "In our tests on over 100 crystals, our DFT code's and VASP's mean charges of an element differed by 0.01 e in the median, and by about 0.3 e at most, in perchlorates, where our DFT code's match a calculation with all the electrons."}, "notes": ["Sites are numbered by element in the order of the structure's list, and are given only where an element's atoms differ by 0.05 e or more.", "A Bader charge is not an oxidation state: in a salt it's usually smaller, and in an alloy it also counts how the atoms share the space.", "Our own script averages the atoms' charges, and gives any maximum of the density on a bond between two like atoms of a non-metal or metalloid to those atoms.", "Electrons between the atoms, as in an electride, count as an atom's unless the density has a maximum there.", "The values leave out spin–orbit coupling."], "caution": "The crystal's structure or ground state is in some doubt; see the notes after the results.", "values": {"mean_charges_e": {"Sr": 1.36, "Bi": -1.5}, "charges_of_unlike_sites_e": {"Bi1": -1.98, "Bi2": -2.05, "Bi3": -0.72, "Bi4": -1.94, "Bi5": -1.4}, "mean_basin_volumes_Å3": {"Sr": 22.1, "Bi": 51.2}}, "structure": {"cell": {"a": 12.833, "c": 18.338}, "sites": [["Sr", "4e", 0, 0, 0.3377], ["Sr", "8h", 0.1657, 0.1657, 0], ["Sr", "16n", 0, 0.2511, 0.1896], ["Sr", "16n", 0, 0.3392, 0.3966], ["Bi", "4d", 0, 0.5, 0.25], ["Bi", "4e", 0, 0, 0.1267], ["Bi", "8h", 0.3759, 0.3759, 0], ["Bi", "8i", 0.3489, 0, 0], ["Bi", "16m", 0.2068, 0.2068, 0.3254]], "relaxed_in": "r²SCAN+rVV10", "starting_structure": "a calculated one from the Materials Project"}, "ground_state": {"method": "r²SCAN+rVV10", "program": "our DFT code", "energy_above_hull_meV_per_atom": 0, "magnetic_order": "ferromagnetic", "kind_of_order_is_decided_in_this_method": false}, "notes_on_the_results": {"notes": ["The remaining notes are on the crystal's structure and ground state.", "The magnetic order is undecided, since a rougher run with opposed spins, which are slight within the atomic spheres, ended near or below parallel spins and wasn't followed up. DFT often gives a metal weak moments that the real one lacks, so this one's may not be real.", "The moments vanish in a run with spin–orbit coupling, so the magnetic order that is given may exist only without it."]}, "run_times": {"this_property": ["Our DFT code, r²SCAN+rVV10 single point with Bader charges (42 atoms, 75 k-points, spin-polarised): 4.5 min on 16 vCPUs (AMD EPYC)."]}}